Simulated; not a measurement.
{"formula": "Zr2Se3", "space_group": "C2/m", "property": "relaxed structure and formation energy", "method": {"name": "r²SCAN", "program": "dft", "known_error": "On compounds other than oxides and halides in our tests, it missed measured formation enthalpies by 0.06 eV per atom and volumes by 1.6% on average. Its competing phases and elements may have used any of our builds. Put on one zero, their energies agreed within 0.13 meV per atom in nine of ten, but about one magnetic run in fifty ended in another state."}, "notes": ["A learned potential took the relaxation's first steps, and DFT finished it. No distortion of lower symmetry was looked for, except any that an order of spins or orbitals brings, so the crystal may be unstable against one.", "The hull is built from a list of measured and predicted phases of these elements, in the same method. Most of those were relaxed by a learned potential and then loosely by DFT, which in a few left the potential's cell as it was.", "In our tests the cohesive energies of 22 transition metals missed by 0.4 eV per atom on average, and a compound carries its elements' errors in proportion.", "The states at the Fermi level are averaged over about 0.1 eV.", "A label such as Zr1 counts that element's sites, in the structure's order.", "The formation energy is relative to ω-Zr (lower in r²SCAN than its usual form) and trigonal Se."], "values": {"formation_energy_eV_per_atom": -1.579, "energy_above_hull_meV_per_atom": 12, "cohesive_energy_eV_per_atom": 5.37, "band_gap_eV": 0.0, "states_at_fermi_level_per_eV_per_atom": 0.5, "unenhanced_sommerfeld_coefficient_mJ_per_K2_per_mol_of_atoms": 1.19, "density_g_per_cm3": 5.99, "volume_Å3_per_atom": 23.25, "magnetic_order": "none", "dimensions_of_bonding": 3, "is_polar": false, "nearest_neighbours_Å": {"Zr–Se": 2.66}, "neighbours": {"Zr1": "6 Se (2 at 2.67 and 4 at 2.75 Å) [ZrSe₆ octahedron]", "Zr2": "6 Se (4 at 2.68 and 2 at 2.70 Å) [ZrSe₆ octahedron]", "Zr3": "6 Se (2 at 2.66, 2 at 2.75 and 2 at 2.76 Å) [ZrSe₆ octahedron, angles 87 to 96°]", "Se1": "4 Zr (1 at 2.67, 1 at 2.70 and 2 at 2.75 Å)", "Se2": "4 Zr at 2.66 to 2.76 Å"}, "shortest_distances_of_other_pairs_Å": {"Zr–Zr": 3.7}, "lowest_mixture_of_other_formulas": [{"formula": "ZrSe2", "space_group": "P-3m1", "share_of_atoms": 0.6, "formation_energy_eV_per_atom": -1.577, "structure_is_from": "the Materials Project"}, {"formula": "ZrSe", "space_group": "P-6m2", "share_of_atoms": 0.4, "formation_energy_eV_per_atom": -1.554, "structure_is_from": "the Materials Project"}], "energy_above_that_mixture_meV_per_atom": -11}, "structure": {"cell": {"a": 6.541, "b": 11.31, "c": 6.65, "beta": 109.07}, "sites": [["Zr", "2a", 0, 0, 0], ["Zr", "2d", 0, 0.5, 0.5], ["Zr", "4g", 0, 0.3275, 0], ["Se", "4i", 0.2443, 0, 0.7473], ["Se", "8j", 0.2498, 0.3301, 0.7366]], "relaxed_in": "r²SCAN", "before_relaxation": {"source": "a calculated one from the Materials Project", "space_group": "C2/m", "cell": {"a": 6.531, "b": 11.318, "c": 6.664, "beta": 109.16}, "sites": [["Zr", "2a", 0, 0, 0], ["Zr", "2d", 0, 0.5, 0.5], ["Zr", "4g", 0, 0.3264, 0], ["Se", "4i", 0.2449, 0, 0.7483], ["Se", "8j", 0.2487, 0.33, 0.7361]]}}, "notes_on_the_results": {"notes": ["Through their 6 Se, Zr1 and Zr3 each share edges with 8 Zr, and corners with 2 Zr (Zr–Se–Zr 175 to 179°). Through its 6 Se, Zr2 shares edges with 6 Zr, and corners with 6 Zr (Zr–Se–Zr 175 to 179°).", "The crystal lies 12 meV per atom above another structure of this formula, one built by analogy with a form of Hf₂Se₃, in space group Cc. That structure has a formation energy of −1.590 eV per atom and 23.4 Å³ per atom, and is listed with 20 atoms in its primitive cell. On its own mesh of k-points, that structure's gap is zero in r²SCAN.", "No lower state came from starting with parallel or opposed spins."]}, "run_times": {"relaxation_and_ground_state": ["r²SCAN single point, 11 runs: from 10 s (10 atoms, 160 k-points, light settings) to 86 s (20 atoms, 80 k-points, spin-polarised, light settings) on 4 vCPUs, summing to 5.4 min.", "r²SCAN single point (10 atoms, 160 k-points, spin-polarised, light settings): 8 s on 16 vCPUs (AMD EPYC).", "r²SCAN relaxation (10 atoms, 192 k-points, 6 steps): 55 s on 4 vCPUs (Intel Xeon Platinum 8488C).", "r²SCAN single point with band energies (10 atoms, 192 k-points, bands at 276 k-points): 36 s on 4 vCPUs (AMD EPYC 9R45).", "Together these used 30 vCPU-minutes."]}}